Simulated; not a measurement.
{"formula": "YCoTeO6", "space_group": "P-31c", "property": "refractive index and optical absorption", "method": {"name": "r²SCAN+U by independent particles, moved to HSE06's gap, without excitons, local fields, phonons or spin–orbit coupling", "program": "dft"}, "notes": ["If p, d or f levels of Te form a band edge, spin–orbit coupling mixes them, which can brighten a weak or forbidden transition, though not one that parity forbids.", "The onsets share the error of HSE06's gap. In our tests on eight compounds of Cr, Fe, Co or Ni without moments, HSE06's gap was always wider than the measured one, by 0.5 to 2.3 eV, about as much as it lay above plain r²SCAN's.", "Coordinates of k are in the reciprocal axes of the conventional cell.", "The remaining notes are on the crystal's structure and ground state.", "In a compound of low-spin Fe, Co or Ni without moments, the gap in r²SCAN+U can be too wide as well as too narrow."], "caution": "Some of these results are doubtful; see the notes after them.", "values": {"refractive_index_at_long_wavelengths": 1.99, "electronic_permittivity": 3.96, "refractive_index_at_589_nm": 2.03, "refractive_index_at_589_nm_by_polarisation": {"across c": 2.06, "along c": 1.97}, "birefringence_at_long_wavelengths": 0.087, "birefringence_at_589_nm": 0.098, "abbe_number": 33, "onset_of_direct_absorption_at_1_per_μm_eV": 4.7, "onset_above_band_gap_eV": 0.07, "onset_of_direct_absorption_at_10_per_μm_eV": 4.88, "direct_absorption_at_589_nm_per_μm": 0, "efficiency_of_an_ideal_solar_cell_0.5_μm_thick_by_direct_absorption_percent": 0.0}, "structure": {"cell": {"a": 5.005, "c": 9.824}, "sites": [["Y", "2b", 0, 0, 0], ["Co", "2c", "1/3", "2/3", 0.25], ["Te", "2d", "2/3", "1/3", 0.25], ["O", "12i", 0.0021, 0.3646, 0.1418]], "relaxed_in": "r²SCAN+U (U = 2.3 eV on Co)", "starting_structure": "a guess, made by putting other elements into another crystal's structure, and relaxing or resizing it with learned potentials"}, "ground_state": {"method": "r²SCAN+U", "program": "dft", "energy_above_hull_meV_per_atom": 0, "magnetic_order": "none"}, "notes_on_the_results": {"notes": ["The shift to HSE06's gap, of 1.41 eV, is probably set by d or f levels. It would then be false for the other transitions, and this spectrum far from the real one.", "Every transition is moved up by 1.41 eV, which makes the least direct gap 4.63 eV, as in HSE06. That is also its band gap.", "The transition across r²SCAN+U's least direct gap, at a point near k = (0.57, −0.26, 0.39), is forbidden or nearly so: its Kane energy 2|p|²/m is under 0.01 eV. The first transition at that point whose mean Kane energy is 1 eV or more lies 3.04 eV higher.", "The polarisations' onsets lie close together: their spread, from where one reaches 1 per μm to where all do, is 0.04 eV.", "Up to 12 eV, the mean ε₂, smoothed by 0.1 eV, has 5 peaks, of which the lowest in energy and the most prominent are 1.6 at 5.1 eV, 4.6 at 6.9 eV, 4.4 at 7.9 eV and 6.1 at 11.5 eV.", "If this gap lies between the filled and the empty d levels of Co, HSE06 may overstate it, since in pyrite it sets such levels over 1 eV farther apart than GW does (Zhang and Jiang, 2021, Front. Chem. 9, 747972). The onsets would then be too high, and the index too low."], "on_the_method": {"known_error": "In our test on pyrite, in which so large a shift was set by d levels, this method put the edge of absorption over 1 eV too high."}}, "run_times": {"this_property": ["HSE06 single point with band energies (18 atoms, 32 k-points, bands at 2 k-points): 21 s on 16 vCPUs (AMD EPYC).", "r²SCAN+U single point with independent-particle optics (18 atoms, 256 k-points, 149 bands, k·p interpolation between the k-points): 80 s on 4 vCPUs (AMD EPYC).", "r²SCAN+U single point with independent-particle optics (18 atoms, 256 k-points, 1 k-point for the optics, 48 empty bands): 32 s on 4 vCPUs (AMD EPYC).", "Together these used 13 vCPU-minutes."]}}